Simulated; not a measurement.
{"material": "amorphous Ti₀.₆Sn₀.₄O₂ on GaN", "family": "amorphous insulators on GaN and silicon carbide", "design": {"channel": "GaN", "host": "Ti", "guest": "Sn", "share": 0.4, "nitrogen": 0}, "what": "one periodic stack of amorphous Ti₀.₆Sn₀.₄O₂ and GaN(0001), with two interfaces", "formula": "Ga120Sn15Ti22H18N120O83", "method": "Quenched from the melt with the learned potential PET-MAD, and partly relaxed in r²SCAN with the channel's inner planes held. The barriers use this stack's line-up, HSE06 edges for the channel, and dielectric-dependent PBE0 edges for the vibrating glass. The channel is two mirrored halves, whose backs are capped with hydrogen and face each other across a gap.", "check_against_measurements": {"summary": "Barriers for holes were compared with 18 photoemission values from three groups, mostly of simple oxides on GaN. A change of insulator within one group's values was 0.63 eV off, against 1.03 eV for predicting no change, but among the metal oxides alone it was hardly better than predicting no change. Barriers for electrons failed the same check (1.6 eV off, no better than no change), and oxynitrides, the interface's own dipole and the other properties are unchecked.", "properties": {"barrier for holes": {"bar": "missed, with an error in a change of 0.63 eV, where 0.5 was allowed and predicting no change gives 1.03", "least_change_taken_as_resolved": "0.65 eV"}}, "failed": {"barrier for electrons": "an error in a change of 1.63 eV, against a bar of 0.50 and 1.60 for predicting no change"}}, "known_limit": "Against 12 measured cases on GaN and SiC, ten of this method's conduction edges were within about 0.8 eV, as often high as low. MgO's was about 3 eV too low, and that of an oxide of Al and Ti 1.5 eV too high. So a change in the barrier for electrons between insulators was no better than predicting none.", "caveats": ["By our own rule, a cell is partly crystallised if its cations' strongest Bragg peak is over half a perfect crystal's. Glassy ones have 0.15 to 0.4 of it, and some lie between.", "The hybrid's gaps of these glasses can miss those of real films by about 2 eV either way. Silica's is 9.9 eV against a measured 8.9 (Afanas'ev and Stesmans, 2000), and MgO's barriers on GaN are 2.3 eV for holes and 0.1 for electrons, against a measured 1.2 and 2.8 (Supardan and colleagues, 2019)."], "against_photoemission": "This very pair wasn't compared. In the check's TiO₂ on GaN, the insulator's conduction edge over the channel's valence edge is 0.53 eV above one group's measured value, and the barrier for holes is 0.34 eV above one group's measured value. This design may miss by another amount.", "quench_ps": 14.1, "partly_crystallised": false, "strongest_bragg_peak_of_the_cations": 0.269, "barriers_ev": {"electrons": 0.01, "holes": 1.51}, "r2scan_gap_at_one_k_point_ev": 1.924, "largest_force_left_ev_angstrom": 0.075, "structure_from_learned_potential": {"lattice_angstrom": [[9.567, 5.524, 0.0], [-9.567, 5.524, 0.0], [0.0, 0.0, 48.848]], "sites_fractional": [["Ga", 0.0006, 0.5016, 0.5733], ["Ga", 0.166, 0.8305, 0.5748], ["Ga", 0.9984, 0.9966, 0.5746], ["Ga", 0.1605, 0.3304, 0.575], ["Ga", 0.332, 0.6666, 0.5721], ["Ga", 0.3314, 0.1629, 0.5732], ["Ga", 0.4975, 0.4957, 0.5745], ["Ga", 0.6631, 0.8301, 0.5731], ["Ga", 0.5001, 0.9987, 0.5725], ["Ga", 0.6679, 0.3339, 0.5759], ["Ga", 0.8304, 0.6639, 0.5752], ["Ga", 0.8321, 0.168, 0.5746], ["N", 0.166, 0.6674, 0.56], ["N", 0.3316, 0.9975, 0.5609], ["N", 0.1638, 0.1653, 0.5612], ["N", 0.3305, 0.4964, 0.5617], ["N", 0.4993, 0.8312, 0.5594], ["N", 0.4985, 0.3301, 0.5615], ["N", 0.6641, 0.6626, 0.5613], ["N", 0.8321, 0.9987, 0.5621], ["N", 0.6665, 0.1675, 0.5612], ["N", 0.833, 0.5003, 0.5611], ["N", 0.9975, 0.8291, 0.5615], ["N", 0.9995, 0.3344, 0.5608], ["Ga", 0.1662, 0.667, 0.5208], ["Ga", 0.3328, 0.9994, 0.5211], ["Ga", 0.1661, 0.1666, 0.5214], ["Ga", 0.3329, 0.499, 0.5215], ["Ga", 0.5001, 0.8331, 0.5204], ["Ga", 0.5004, 0.3329, 0.5216], ["Ga", 0.6666, 0.6658, 0.5214], ["Ga", 0.8335, 0.0002, 0.5217], ["Ga", 0.6672, 0.1676, 0.5215], ["Ga", 0.8331, 0.5001, 0.5215], ["Ga", 0.9995, 0.8322, 0.5216], ["Ga", 0.0003, 0.3337, 0.5212], ["N", 0.0, 0.5, 0.5081], ["N", 0.1667, 0.8333, 0.5081], ["N", 0.0, 0.0, 0.5081], ["N", 0.1667, 0.3333, 0.5081], ["N", 0.3333, 0.6667, 0.5081], ["N", 0.3333, 0.1667, 0.5081], ["N", 0.5, 0.5, 0.5081], ["N", 0.6667, 0.8333, 0.5081], ["N", 0.5, 0.0, 0.5081], ["N", 0.6667, 0.3333, 0.5081], ["N", 0.8333, 0.6667, 0.5081], ["N", 0.8333, 0.1667, 0.5081], ["Ga", 0.0, 0.5, 0.468], ["Ga", 0.1667, 0.8333, 0.468], ["Ga", 0.0, 0.0, 0.468], ["Ga", 0.1667, 0.3333, 0.468], ["Ga", 0.3333, 0.6667, 0.468], ["Ga", 0.3333, 0.1667, 0.468], ["Ga", 0.5, 0.5, 0.468], ["Ga", 0.6667, 0.8333, 0.468], ["Ga", 0.5, 0.0, 0.468], ["Ga", 0.6667, 0.3333, 0.468], ["Ga", 0.8333, 0.6667, 0.468], ["Ga", 0.8333, 0.1667, 0.468], ["N", 0.1667, 0.6667, 0.4549], ["N", 0.3333, 1.0, 0.4549], ["N", 0.1667, 0.1667, 0.4549], ["N", 0.3333, 0.5, 0.4549], ["N", 0.5, 0.8333, 0.4549], ["N", 0.5, 0.3333, 0.4549], ["N", 0.6667, 0.6667, 0.4549], ["N", 0.8333, 1.0, 0.4549], ["N", 0.6667, 0.1667, 0.4549], ["N", 0.8333, 0.5, 0.4549], ["N", 0.0, 0.8333, 0.4549], ["N", 1.0, 0.3333, 0.4549], ["Ga", 0.1667, 0.6667, 0.4149], ["Ga", 0.3333, 1.0, 0.4149], ["Ga", 0.1667, 0.1667, 0.4149], ["Ga", 0.3333, 0.5, 0.4149], ["Ga", 0.5, 0.8333, 0.4149], ["Ga", 0.5, 0.3333, 0.4149], ["Ga", 0.6667, 0.6667, 0.4149], ["Ga", 0.8333, 1.0, 0.4149], ["Ga", 0.6667, 0.1667, 0.4149], ["Ga", 0.8333, 0.5, 0.4149], ["Ga", 0.0, 0.8333, 0.4149], ["Ga", 1.0, 0.3333, 0.4149], ["N", 0.0, 0.5, 0.4018], ["N", 0.1667, 0.8333, 0.4018], ["N", 0.0, 0.0, 0.4018], ["N", 0.1667, 0.3333, 0.4018], ["N", 0.3333, 0.6667, 0.4018], ["N", 0.3333, 0.1667, 0.4018], ["N", 0.5, 0.5, 0.4018], ["N", 0.6667, 0.8333, 0.4018], ["N", 0.5, 0.0, 0.4018], ["N", 0.6667, 0.3333, 0.4018], ["N", 0.8333, 0.6667, 0.4018], ["N", 0.8333, 0.1667, 0.4018], ["Ga", 0.0, 0.5, 0.3617], ["Ga", 0.1667, 0.8333, 0.3617], ["Ga", 0.0, 0.0, 0.3617], ["Ga", 0.1667, 0.3333, 0.3617], ["Ga", 0.3333, 0.6667, 0.3617], ["Ga", 0.3333, 0.1667, 0.3617], ["Ga", 0.5, 0.5, 0.3617], ["Ga", 0.6667, 0.8333, 0.3617], ["Ga", 0.5, 0.0, 0.3617], ["Ga", 0.6667, 0.3333, 0.3617], ["Ga", 0.8333, 0.6667, 0.3617], ["Ga", 0.8333, 0.1667, 0.3617], ["N", 0.1667, 0.6667, 0.3486], ["N", 0.3333, 1.0, 0.3486], ["N", 0.1667, 0.1667, 0.3486], ["N", 0.3333, 0.5, 0.3486], ["N", 0.5, 0.8333, 0.3486], ["N", 0.5, 0.3333, 0.3486], ["N", 0.6667, 0.6667, 0.3486], ["N", 0.8333, 1.0, 0.3486], ["N", 0.6667, 0.1667, 0.3486], ["N", 0.8333, 0.5, 0.3486], ["N", 0.0, 0.8333, 0.3486], ["N", 1.0, 0.3333, 0.3486], ["H", 0.3333, 1.0, 0.3277], ["H", 0.1667, 0.1667, 0.3277], ["H", 0.3333, 0.5, 0.3277], ["H", 0.5, 0.8333, 0.3277], ["H", 0.6667, 0.6667, 0.3277], ["H", 0.6667, 0.1667, 0.3277], ["H", 0.8333, 0.5, 0.3277], ["H", 0.0, 0.8333, 0.3277], ["H", 1.0, 0.3333, 0.3277], ["Ga", 0.0006, 0.5008, 0.9995], ["Ga", 0.1625, 0.8358, 0.9976], ["Ga", 0.0058, 0.0051, 0.9996], ["Ga", 0.1702, 0.3334, 0.0002], ["Ga", 0.3311, 0.6665, 0.0003], ["Ga", 0.3243, 0.1588, 0.9989], ["Ga", 0.4994, 0.4948, 0.0011], ["Ga", 0.6672, 0.835, 0.0019], ["Ga", 0.4987, 0.9996, 0.9996], ["Ga", 0.6644, 0.3294, 0.0006], ["Ga", 0.8311, 0.6641, 0.9969], ["Ga", 0.8332, 0.1655, 0.0024], ["N", 0.1651, 0.6673, 0.0128], ["N", 0.3314, 0.9976, 0.0125], ["N", 0.1694, 0.1713, 0.015], ["N", 0.3358, 0.5025, 0.0134], ["N", 0.4974, 0.833, 0.0129], ["N", 0.4966, 0.327, 0.013], ["N", 0.6666, 0.6651, 0.0123], ["N", 0.8341, 0.9992, 0.0149], ["N", 0.6637, 0.1646, 0.0143], ["N", 0.8311, 0.4985, 0.0121], ["N", 0.9929, 0.8269, 0.0123], ["N", 0.0024, 0.335, 0.0124], ["Ga", 0.1665, 0.6673, 0.0525], ["Ga", 0.3325, 0.9996, 0.0524], ["Ga", 0.1673, 0.1672, 0.0536], ["Ga", 0.3336, 0.5002, 0.0531], ["Ga", 0.4994, 0.8335, 0.053], ["Ga", 0.4989, 0.3315, 0.0529], ["Ga", 0.6678, 0.6665, 0.0527], ["Ga", 0.8344, 0.0, 0.0538], ["Ga", 0.6656, 0.1662, 0.0536], ["Ga", 0.8334, 0.5006, 0.0524], ["Ga", 0.9991, 0.8321, 0.0521], ["Ga", 0.0012, 0.3341, 0.0528], ["N", 0.0, 0.5, 0.0663], ["N", 0.1667, 0.8333, 0.0663], ["N", 0.0, 0.0, 0.0663], ["N", 0.1667, 0.3333, 0.0663], ["N", 0.3333, 0.6667, 0.0663], ["N", 0.3333, 0.1667, 0.0663], ["N", 0.5, 0.5, 0.0663], ["N", 0.6667, 0.8333, 0.0663], ["N", 0.5, 0.0, 0.0663], ["N", 0.6667, 0.3333, 0.0663], ["N", 0.8333, 0.6667, 0.0663], ["N", 0.8333, 0.1667, 0.0663], ["Ga", 0.0, 0.5, 0.1063], ["Ga", 0.1667, 0.8333, 0.1063], ["Ga", 0.0, 0.0, 0.1063], ["Ga", 0.1667, 0.3333, 0.1063], ["Ga", 0.3333, 0.6667, 0.1063], ["Ga", 0.3333, 0.1667, 0.1063], ["Ga", 0.5, 0.5, 0.1063], ["Ga", 0.6667, 0.8333, 0.1063], ["Ga", 0.5, 0.0, 0.1063], ["Ga", 0.6667, 0.3333, 0.1063], ["Ga", 0.8333, 0.6667, 0.1063], ["Ga", 0.8333, 0.1667, 0.1063], ["N", 0.1667, 0.6667, 0.1194], ["N", 0.3333, 1.0, 0.1194], ["N", 0.1667, 0.1667, 0.1194], ["N", 0.3333, 0.5, 0.1194], ["N", 0.5, 0.8333, 0.1194], ["N", 0.5, 0.3333, 0.1194], ["N", 0.6667, 0.6667, 0.1194], ["N", 0.8333, 1.0, 0.1194], ["N", 0.6667, 0.1667, 0.1194], ["N", 0.8333, 0.5, 0.1194], ["N", 0.0, 0.8333, 0.1194], ["N", 1.0, 0.3333, 0.1194], ["Ga", 0.1667, 0.6667, 0.1595], ["Ga", 0.3333, 1.0, 0.1595], ["Ga", 0.1667, 0.1667, 0.1595], ["Ga", 0.3333, 0.5, 0.1595], ["Ga", 0.5, 0.8333, 0.1595], ["Ga", 0.5, 0.3333, 0.1595], ["Ga", 0.6667, 0.6667, 0.1595], ["Ga", 0.8333, 1.0, 0.1595], ["Ga", 0.6667, 0.1667, 0.1595], ["Ga", 0.8333, 0.5, 0.1595], ["Ga", 0.0, 0.8333, 0.1595], ["Ga", 1.0, 0.3333, 0.1595], ["N", 0.0, 0.5, 0.1726], ["N", 0.1667, 0.8333, 0.1726], ["N", 0.0, 0.0, 0.1726], ["N", 0.1667, 0.3333, 0.1726], ["N", 0.3333, 0.6667, 0.1726], ["N", 0.3333, 0.1667, 0.1726], ["N", 0.5, 0.5, 0.1726], ["N", 0.6667, 0.8333, 0.1726], ["N", 0.5, 0.0, 0.1726], ["N", 0.6667, 0.3333, 0.1726], ["N", 0.8333, 0.6667, 0.1726], ["N", 0.8333, 0.1667, 0.1726], ["Ga", 0.0, 0.5, 0.2127], ["Ga", 0.1667, 0.8333, 0.2127], ["Ga", 0.0, 0.0, 0.2127], ["Ga", 0.1667, 0.3333, 0.2127], ["Ga", 0.3333, 0.6667, 0.2127], ["Ga", 0.3333, 0.1667, 0.2127], ["Ga", 0.5, 0.5, 0.2127], ["Ga", 0.6667, 0.8333, 0.2127], ["Ga", 0.5, 0.0, 0.2127], ["Ga", 0.6667, 0.3333, 0.2127], ["Ga", 0.8333, 0.6667, 0.2127], ["Ga", 0.8333, 0.1667, 0.2127], ["N", 0.1667, 0.6667, 0.2258], ["N", 0.3333, 1.0, 0.2258], ["N", 0.1667, 0.1667, 0.2258], ["N", 0.3333, 0.5, 0.2258], ["N", 0.5, 0.8333, 0.2258], ["N", 0.5, 0.3333, 0.2258], ["N", 0.6667, 0.6667, 0.2258], ["N", 0.8333, 1.0, 0.2258], ["N", 0.6667, 0.1667, 0.2258], ["N", 0.8333, 0.5, 0.2258], ["N", 0.0, 0.8333, 0.2258], ["N", 1.0, 0.3333, 0.2258], ["H", 0.3333, 1.0, 0.2467], ["H", 0.1667, 0.1667, 0.2467], ["H", 0.3333, 0.5, 0.2467], ["H", 0.5, 0.8333, 0.2467], ["H", 0.6667, 0.6667, 0.2467], ["H", 0.6667, 0.1667, 0.2467], ["H", 0.8333, 0.5, 0.2467], ["H", 0.0, 0.8333, 0.2467], ["H", 1.0, 0.3333, 0.2467], ["O", 0.011, 0.3247, 0.8831], ["Sn", 0.3789, 0.5208, 0.94], ["O", 0.0129, 0.6413, 0.6555], ["O", 0.1548, 0.6746, 0.7057], ["O", 0.485, 0.4789, 0.6129], ["O", 0.7708, 0.8151, 0.6623], ["O", 0.7535, 0.3944, 0.7644], ["O", 0.6869, 0.4912, 0.9187], ["O", 0.6576, 0.9249, 0.7094], ["O", 0.5022, 0.1589, 0.919], ["O", 0.5445, 0.1122, 0.7484], ["O", 0.2256, 0.5057, 0.915], ["Ti", 0.8137, 0.2115, 0.8254], ["Ti", 0.8613, 0.5082, 0.9367], ["O", 0.0709, 0.5156, 0.755], ["O", 0.6559, 0.3929, 0.7119], ["O", 0.5122, 0.486, 0.9631], ["O", 0.3309, 0.7919, 0.7481], ["Sn", 0.6452, 0.6541, 0.6359], ["Sn", 0.9298, 0.8384, 0.7353], ["O", 0.6213, 0.9577, 0.6582], ["Ti", 0.1791, 0.656, 0.6345], ["O", 0.3574, 0.1789, 0.9592], ["Ti", 0.3311, 0.544, 0.6758], ["O", 0.7836, 0.1613, 0.9658], ["O", 0.1321, 0.9132, 0.7184], ["Ti", 0.6847, 0.5584, 0.7002], ["Ti", 0.9135, 0.3962, 0.7724], ["Sn", 0.831, 0.4913, 0.6349], ["O", 0.6947, 0.5342, 0.662], ["Ti", 0.0307, 0.1717, 0.7776], ["O", 0.346, 0.3445, 0.9175], ["Sn", 0.6611, 0.0496, 0.7682], ["O", 0.4077, 0.7103, 0.7037], ["O", 0.2522, 0.2022, 0.7114], ["O", 0.1577, 0.2982, 0.7573], ["O", 0.2234, 0.4603, 0.7089], ["O", 0.5633, 0.6555, 0.9203], ["O", 0.7956, 0.3272, 0.9177], ["Ti", 0.2288, 0.6128, 0.7332], ["O", 0.8296, 0.649, 0.958], ["O", 0.6679, 0.327, 0.9616], ["O", 0.9492, 0.001, 0.8722], ["O", 0.1678, 0.0093, 0.9182], ["Sn", 0.3115, 0.3115, 0.6314], ["O", 0.0027, 0.5121, 0.9615], ["O", 0.2018, 0.2633, 0.8634], ["O", 0.3585, 0.4041, 0.6666], ["O", 0.4002, 0.0102, 0.7017], ["O", 0.5096, 0.5374, 0.7078], ["Sn", 0.1002, 0.94, 0.7905], ["Sn", 0.0709, 0.1008, 0.8405], ["O", 0.0585, 0.1669, 0.9172], ["Sn", 0.3284, 0.3873, 0.7324], ["O", 0.629, 0.8634, 0.7659], ["O", 0.1743, 0.8394, 0.613], ["Sn", 0.5563, 0.7351, 0.7334], ["Ti", 0.1353, 0.0611, 0.691], ["O", 0.8629, 0.1955, 0.611], ["O", 0.8032, 0.6465, 0.6134], ["O", 0.1857, 0.1391, 0.6556], ["Ti", 0.965, 0.2812, 0.6398], ["Ti", 0.1511, 0.9796, 0.6304], ["O", 0.9139, 0.3854, 0.8092], ["Ti", 0.7351, 0.6838, 0.9251], ["O", 0.628, 0.7958, 0.6103], ["Ti", 0.1611, 0.1503, 0.9477], ["O", 0.3113, 0.1498, 0.6115], ["Sn", 0.3155, 0.9568, 0.7389], ["Sn", 0.4779, 0.8995, 0.6875], ["O", 0.2203, 0.3334, 0.9637], ["Ti", 0.9834, 0.923, 0.9008], ["Ti", 0.1665, 0.3186, 0.8959], ["O", 0.0152, 0.5301, 0.6109], ["O", 0.3253, 0.6426, 0.9621], ["O", 0.3226, 0.6857, 0.6095], ["O", 0.3357, 0.8022, 0.6549], ["O", 0.3811, 0.5788, 0.7508], ["O", 0.4856, 0.6693, 0.6533], ["O", 0.7231, 0.7096, 0.7312], ["O", 0.6786, 0.3491, 0.6125], ["O", 0.2853, 0.021, 0.7736], ["O", 0.1323, 0.0086, 0.9722], ["Ti", 0.0582, 0.7386, 0.6879], ["O", 0.5001, 0.0213, 0.9613], ["O", 0.153, 0.3194, 0.6134], ["Ti", 0.4963, 0.8377, 0.6294], ["O", 0.4599, 0.3412, 0.7529], ["O", 0.0131, 0.9733, 0.6117], ["O", 0.8585, 0.8952, 0.9283], ["O", 0.3111, 0.8245, 0.9137], ["O", 0.863, 0.7381, 0.8962], ["O", 0.9187, 0.1322, 0.663], ["Ti", 0.8149, 0.0153, 0.9471], ["Ti", 0.5934, 0.3063, 0.7447], ["O", 0.9774, 0.0989, 0.9673], ["O", 0.5108, 0.9738, 0.6089], ["O", 0.7503, 0.2013, 0.86], ["O", 0.6833, 0.872, 0.9651], ["O", 0.8677, 0.2049, 0.7652], ["O", 0.1193, 0.9049, 0.6669], ["O", 0.9917, 0.7707, 0.7675], ["O", 0.947, 0.9805, 0.7038], ["O", 0.8916, 0.6785, 0.7051], ["O", 0.6578, 0.1051, 0.8062], ["Sn", 0.3234, 0.981, 0.9356], ["O", 0.1526, 0.1511, 0.8016], ["Ti", 0.6577, 0.1634, 0.9413], ["Ti", 0.8334, 0.2281, 0.8927], ["Ti", 0.7927, 0.9658, 0.6785], ["O", 0.001, 0.6056, 0.9149], ["O", 0.7356, 0.0737, 0.917], ["O", 0.1784, 0.5097, 0.6532], ["O", 0.1985, 0.8139, 0.9614], ["Sn", 0.1824, 0.6538, 0.9348], ["O", 0.8708, 0.3558, 0.6547], ["Sn", 0.5121, 0.3351, 0.9359], ["O", 0.066, 0.9214, 0.8299], ["O", 0.9342, 0.1443, 0.8188], ["O", 0.9738, 0.9987, 0.7634]]}, "structure_after_r2scan": {"lattice_angstrom": [[9.567, 5.524, 0.0], [-9.567, 5.524, 0.0], [0.0, 0.0, 48.848]], "sites_fractional": [["Ga", 0.0025, 0.5046, 0.5734], ["Ga", 0.1678, 0.8335, 0.5747], ["Ga", 0.0007, 0.999, 0.5748], ["Ga", 0.1624, 0.333, 0.5749], ["Ga", 0.3339, 0.6692, 0.5722], ["Ga", 0.334, 0.1662, 0.5733], ["Ga", 0.4999, 0.4985, 0.5745], ["Ga", 0.6653, 0.8327, 0.5728], ["Ga", 0.5022, 0.0015, 0.5724], ["Ga", 0.6703, 0.3367, 0.5762], ["Ga", 0.8321, 0.6663, 0.5749], ["Ga", 0.8342, 0.1706, 0.5746], ["N", 0.168, 0.6701, 0.5602], ["N", 0.3334, 0.0002, 0.561], ["N", 0.1659, 0.1676, 0.5614], ["N", 0.3326, 0.4992, 0.5619], ["N", 0.5011, 0.8335, 0.5595], ["N", 0.5011, 0.333, 0.5617], ["N", 0.6658, 0.665, 0.5613], ["N", 0.8345, 0.0014, 0.5622], ["N", 0.6687, 0.1704, 0.5613], ["N", 0.8349, 0.5029, 0.5612], ["N", 0.9994, 0.8317, 0.5616], ["N", 0.0014, 0.3372, 0.5609], ["Ga", 0.1665, 0.6673, 0.5208], ["Ga", 0.333, 0.9997, 0.5211], ["Ga", 0.1663, 0.1669, 0.5214], ["Ga", 0.3331, 0.4994, 0.5215], ["Ga", 0.5002, 0.8334, 0.5204], ["Ga", 0.5008, 0.3333, 0.5216], ["Ga", 0.6667, 0.666, 0.5212], ["Ga", 0.8339, 0.0006, 0.5216], ["Ga", 0.6675, 0.1681, 0.5214], ["Ga", 0.8333, 0.5003, 0.5215], ["Ga", 0.9998, 0.8326, 0.5216], ["Ga", 0.0005, 0.3341, 0.5212], ["N", 0.0, 0.5, 0.5081], ["N", 0.1667, 0.8333, 0.5081], ["N", 0.0, 0.0, 0.5081], ["N", 0.1667, 0.3333, 0.5081], ["N", 0.3333, 0.6667, 0.5081], ["N", 0.3333, 0.1667, 0.5081], ["N", 0.5, 0.5, 0.5081], ["N", 0.6667, 0.8333, 0.5081], ["N", 0.5, 0.0, 0.5081], ["N", 0.6667, 0.3333, 0.5081], ["N", 0.8333, 0.6667, 0.5081], ["N", 0.8333, 0.1667, 0.5081], ["Ga", 0.0, 0.5, 0.468], ["Ga", 0.1667, 0.8333, 0.468], ["Ga", 0.0, 0.0, 0.468], ["Ga", 0.1667, 0.3333, 0.468], ["Ga", 0.3333, 0.6667, 0.468], ["Ga", 0.3333, 0.1667, 0.468], ["Ga", 0.5, 0.5, 0.468], ["Ga", 0.6667, 0.8333, 0.468], ["Ga", 0.5, 0.0, 0.468], ["Ga", 0.6667, 0.3333, 0.468], ["Ga", 0.8333, 0.6667, 0.468], ["Ga", 0.8333, 0.1667, 0.468], ["N", 0.1667, 0.6667, 0.4549], ["N", 0.3333, 1.0, 0.4549], ["N", 0.1667, 0.1667, 0.4549], ["N", 0.3333, 0.5, 0.4549], ["N", 0.5, 0.8333, 0.4549], ["N", 0.5, 0.3333, 0.4549], ["N", 0.6667, 0.6667, 0.4549], ["N", 0.8333, 1.0, 0.4549], ["N", 0.6667, 0.1667, 0.4549], ["N", 0.8333, 0.5, 0.4549], ["N", 0.0, 0.8333, 0.4549], ["N", 1.0, 0.3333, 0.4549], ["Ga", 0.1667, 0.6667, 0.4149], ["Ga", 0.3333, 1.0, 0.4149], ["Ga", 0.1667, 0.1667, 0.4149], ["Ga", 0.3333, 0.5, 0.4149], ["Ga", 0.5, 0.8333, 0.4149], ["Ga", 0.5, 0.3333, 0.4149], ["Ga", 0.6667, 0.6667, 0.4149], ["Ga", 0.8333, 1.0, 0.4149], ["Ga", 0.6667, 0.1667, 0.4149], ["Ga", 0.8333, 0.5, 0.4149], ["Ga", 0.0, 0.8333, 0.4149], ["Ga", 1.0, 0.3333, 0.4149], ["N", 0.0, 0.5, 0.4018], ["N", 0.1667, 0.8333, 0.4018], ["N", 0.0, 0.0, 0.4018], ["N", 0.1667, 0.3333, 0.4018], ["N", 0.3333, 0.6667, 0.4018], ["N", 0.3333, 0.1667, 0.4018], ["N", 0.5, 0.5, 0.4018], ["N", 0.6667, 0.8333, 0.4018], ["N", 0.5, 0.0, 0.4018], ["N", 0.6667, 0.3333, 0.4018], ["N", 0.8333, 0.6667, 0.4018], ["N", 0.8333, 0.1667, 0.4018], ["Ga", 0.0, 0.5, 0.3617], ["Ga", 0.1667, 0.8333, 0.3617], ["Ga", 0.0, 0.0, 0.3617], ["Ga", 0.1667, 0.3333, 0.3617], ["Ga", 0.3333, 0.6667, 0.3617], ["Ga", 0.3333, 0.1667, 0.3617], ["Ga", 0.5, 0.5, 0.3617], ["Ga", 0.6667, 0.8333, 0.3617], ["Ga", 0.5, 0.0, 0.3617], ["Ga", 0.6667, 0.3333, 0.3617], ["Ga", 0.8333, 0.6667, 0.3617], ["Ga", 0.8333, 0.1667, 0.3617], ["N", 0.1667, 0.6667, 0.3486], ["N", 0.3333, 1.0, 0.3486], ["N", 0.1667, 0.1667, 0.3486], ["N", 0.3333, 0.5, 0.3486], ["N", 0.5, 0.8333, 0.3486], ["N", 0.5, 0.3333, 0.3486], ["N", 0.6667, 0.6667, 0.3486], ["N", 0.8333, 1.0, 0.3486], ["N", 0.6667, 0.1667, 0.3486], ["N", 0.8333, 0.5, 0.3486], ["N", 0.0, 0.8333, 0.3486], ["N", 1.0, 0.3333, 0.3486], ["H", 0.3333, 1.0, 0.3277], ["H", 0.1667, 0.1667, 0.3277], ["H", 0.3333, 0.5, 0.3277], ["H", 0.5, 0.8333, 0.3277], ["H", 0.6667, 0.6667, 0.3277], ["H", 0.6667, 0.1667, 0.3277], ["H", 0.8333, 0.5, 0.3277], ["H", 0.0, 0.8333, 0.3277], ["H", 1.0, 0.3333, 0.3277], ["Ga", 0.0011, 0.5009, 0.9997], ["Ga", 0.1633, 0.835, 0.998], ["Ga", 0.0053, 0.0049, 0.9996], ["Ga", 0.1707, 0.3333, 0.0001], ["Ga", 0.3317, 0.6661, 0.0006], ["Ga", 0.328, 0.1614, 0.9994], ["Ga", 0.5005, 0.4958, 0.0014], ["Ga", 0.6678, 0.8356, 0.0021], ["Ga", 0.499, 1.0, 0.9998], ["Ga", 0.6658, 0.3298, 0.0007], ["Ga", 0.8323, 0.6648, 0.9973], ["Ga", 0.8336, 0.1653, 0.0025], ["N", 0.1659, 0.6672, 0.0129], ["N", 0.3317, 0.9982, 0.0126], ["N", 0.1703, 0.1708, 0.0147], ["N", 0.3363, 0.5019, 0.0134], ["N", 0.4981, 0.8334, 0.0129], ["N", 0.4986, 0.3283, 0.0131], ["N", 0.6677, 0.6658, 0.0123], ["N", 0.8345, 0.9996, 0.0149], ["N", 0.6642, 0.1648, 0.0143], ["N", 0.8322, 0.4991, 0.0122], ["N", 0.9946, 0.8278, 0.0124], ["N", 0.0028, 0.3347, 0.0124], ["Ga", 0.1665, 0.6673, 0.0527], ["Ga", 0.3326, 0.9997, 0.0526], ["Ga", 0.1672, 0.1671, 0.0535], ["Ga", 0.3335, 0.5001, 0.0532], ["Ga", 0.4994, 0.8337, 0.0531], ["Ga", 0.4992, 0.3318, 0.0531], ["Ga", 0.6679, 0.6667, 0.0528], ["Ga", 0.8344, 0.0001, 0.0539], ["Ga", 0.6657, 0.1663, 0.0536], ["Ga", 0.8334, 0.5007, 0.0525], ["Ga", 0.9991, 0.8322, 0.0523], ["Ga", 0.0012, 0.3341, 0.0529], ["N", 0.0, 0.5, 0.0663], ["N", 0.1667, 0.8333, 0.0663], ["N", 0.0, 0.0, 0.0663], ["N", 0.1667, 0.3333, 0.0663], ["N", 0.3333, 0.6667, 0.0663], ["N", 0.3333, 0.1667, 0.0663], ["N", 0.5, 0.5, 0.0663], ["N", 0.6667, 0.8333, 0.0663], ["N", 0.5, 0.0, 0.0663], ["N", 0.6667, 0.3333, 0.0663], ["N", 0.8333, 0.6667, 0.0663], ["N", 0.8333, 0.1667, 0.0663], ["Ga", 0.0, 0.5, 0.1063], ["Ga", 0.1667, 0.8333, 0.1063], ["Ga", 0.0, 0.0, 0.1063], ["Ga", 0.1667, 0.3333, 0.1063], ["Ga", 0.3333, 0.6667, 0.1063], ["Ga", 0.3333, 0.1667, 0.1063], ["Ga", 0.5, 0.5, 0.1063], ["Ga", 0.6667, 0.8333, 0.1063], ["Ga", 0.5, 0.0, 0.1063], ["Ga", 0.6667, 0.3333, 0.1063], ["Ga", 0.8333, 0.6667, 0.1063], ["Ga", 0.8333, 0.1667, 0.1063], ["N", 0.1667, 0.6667, 0.1194], ["N", 0.3333, 1.0, 0.1194], ["N", 0.1667, 0.1667, 0.1194], ["N", 0.3333, 0.5, 0.1194], ["N", 0.5, 0.8333, 0.1194], ["N", 0.5, 0.3333, 0.1194], ["N", 0.6667, 0.6667, 0.1194], ["N", 0.8333, 1.0, 0.1194], ["N", 0.6667, 0.1667, 0.1194], ["N", 0.8333, 0.5, 0.1194], ["N", 0.0, 0.8333, 0.1194], ["N", 1.0, 0.3333, 0.1194], ["Ga", 0.1667, 0.6667, 0.1595], ["Ga", 0.3333, 1.0, 0.1595], ["Ga", 0.1667, 0.1667, 0.1595], ["Ga", 0.3333, 0.5, 0.1595], ["Ga", 0.5, 0.8333, 0.1595], ["Ga", 0.5, 0.3333, 0.1595], ["Ga", 0.6667, 0.6667, 0.1595], ["Ga", 0.8333, 1.0, 0.1595], ["Ga", 0.6667, 0.1667, 0.1595], ["Ga", 0.8333, 0.5, 0.1595], ["Ga", 0.0, 0.8333, 0.1595], ["Ga", 1.0, 0.3333, 0.1595], ["N", 0.0, 0.5, 0.1726], ["N", 0.1667, 0.8333, 0.1726], ["N", 0.0, 0.0, 0.1726], ["N", 0.1667, 0.3333, 0.1726], ["N", 0.3333, 0.6667, 0.1726], ["N", 0.3333, 0.1667, 0.1726], ["N", 0.5, 0.5, 0.1726], ["N", 0.6667, 0.8333, 0.1726], ["N", 0.5, 0.0, 0.1726], ["N", 0.6667, 0.3333, 0.1726], ["N", 0.8333, 0.6667, 0.1726], ["N", 0.8333, 0.1667, 0.1726], ["Ga", 0.0, 0.5, 0.2127], ["Ga", 0.1667, 0.8333, 0.2127], ["Ga", 0.0, 0.0, 0.2127], ["Ga", 0.1667, 0.3333, 0.2127], ["Ga", 0.3333, 0.6667, 0.2127], ["Ga", 0.3333, 0.1667, 0.2127], ["Ga", 0.5, 0.5, 0.2127], ["Ga", 0.6667, 0.8333, 0.2127], ["Ga", 0.5, 0.0, 0.2127], ["Ga", 0.6667, 0.3333, 0.2127], ["Ga", 0.8333, 0.6667, 0.2127], ["Ga", 0.8333, 0.1667, 0.2127], ["N", 0.1667, 0.6667, 0.2258], ["N", 0.3333, 1.0, 0.2258], ["N", 0.1667, 0.1667, 0.2258], ["N", 0.3333, 0.5, 0.2258], ["N", 0.5, 0.8333, 0.2258], ["N", 0.5, 0.3333, 0.2258], ["N", 0.6667, 0.6667, 0.2258], ["N", 0.8333, 1.0, 0.2258], ["N", 0.6667, 0.1667, 0.2258], ["N", 0.8333, 0.5, 0.2258], ["N", 0.0, 0.8333, 0.2258], ["N", 1.0, 0.3333, 0.2258], ["H", 0.3333, 1.0, 0.2467], ["H", 0.1667, 0.1667, 0.2467], ["H", 0.3333, 0.5, 0.2467], ["H", 0.5, 0.8333, 0.2467], ["H", 0.6667, 0.6667, 0.2467], ["H", 0.6667, 0.1667, 0.2467], ["H", 0.8333, 0.5, 0.2467], ["H", 0.0, 0.8333, 0.2467], ["H", 1.0, 0.3333, 0.2467], ["O", 0.0128, 0.3255, 0.8838], ["Sn", 0.3812, 0.5224, 0.9401], ["O", 0.0194, 0.6535, 0.6555], ["O", 0.1659, 0.6868, 0.7058], ["O", 0.4906, 0.4862, 0.6131], ["O", 0.7772, 0.8242, 0.6626], ["O", 0.772, 0.4162, 0.7651], ["O", 0.6875, 0.4911, 0.9192], ["O", 0.6698, 0.9442, 0.7092], ["O", 0.5019, 0.1587, 0.9194], ["O", 0.5622, 0.1337, 0.7479], ["O", 0.2274, 0.5068, 0.9153], ["Ti", 0.8257, 0.2257, 0.8253], ["Ti", 0.8619, 0.508, 0.9368], ["O", 0.0931, 0.5376, 0.7567], ["O", 0.6735, 0.4115, 0.7123], ["O", 0.5111, 0.4841, 0.9634], ["O", 0.3515, 0.814, 0.7468], ["Sn", 0.6528, 0.6632, 0.6358], ["Sn", 0.9435, 0.8563, 0.7348], ["O", 0.6297, 0.9671, 0.6578], ["Ti", 0.1853, 0.6689, 0.6341], ["O", 0.3556, 0.1784, 0.9596], ["Ti", 0.3364, 0.5577, 0.6754], ["O", 0.7808, 0.1583, 0.9658], ["O", 0.1457, 0.928, 0.7183], ["Ti", 0.698, 0.5746, 0.7001], ["Ti", 0.9314, 0.4164, 0.7731], ["Sn", 0.8366, 0.5006, 0.6349], ["O", 0.703, 0.5445, 0.6619], ["Ti", 0.0473, 0.1896, 0.7778], ["O", 0.3501, 0.3474, 0.9174], ["Sn", 0.6806, 0.0706, 0.7671], ["O", 0.4221, 0.7251, 0.7031], ["O", 0.2676, 0.2169, 0.7118], ["O", 0.1771, 0.3172, 0.758], ["O", 0.2363, 0.4759, 0.7094], ["O", 0.5663, 0.6573, 0.9209], ["O", 0.7956, 0.3271, 0.9177], ["Ti", 0.2448, 0.6305, 0.7336], ["O", 0.8302, 0.6505, 0.9581], ["O", 0.6683, 0.3272, 0.9617], ["O", 0.953, 0.9996, 0.8714], ["O", 0.1702, 0.0083, 0.9179], ["Sn", 0.3166, 0.3222, 0.6315], ["O", 0.0027, 0.5119, 0.9617], ["O", 0.2063, 0.2654, 0.8638], ["O", 0.3622, 0.4164, 0.6666], ["O", 0.4149, 0.0282, 0.701], ["O", 0.5237, 0.5509, 0.7079], ["Sn", 0.1138, 0.9571, 0.7897], ["Sn", 0.0757, 0.1062, 0.8407], ["O", 0.0627, 0.1674, 0.9168], ["Sn", 0.345, 0.4046, 0.7323], ["O", 0.6455, 0.8835, 0.7654], ["O", 0.1801, 0.8472, 0.6131], ["Sn", 0.5702, 0.7542, 0.7331], ["Ti", 0.1497, 0.0762, 0.6911], ["O", 0.8674, 0.2038, 0.611], ["O", 0.8088, 0.6547, 0.6134], ["O", 0.1927, 0.1511, 0.6557], ["Ti", 0.97, 0.2921, 0.6394], ["Ti", 0.1597, 0.9897, 0.6303], ["O", 0.9303, 0.4016, 0.8096], ["Ti", 0.7382, 0.685, 0.9255], ["O", 0.6354, 0.8044, 0.6103], ["Ti", 0.1603, 0.1492, 0.9479], ["O", 0.3169, 0.1587, 0.6118], ["Sn", 0.332, 0.9772, 0.7382], ["Sn", 0.4885, 0.9137, 0.6872], ["O", 0.2193, 0.333, 0.9634], ["Ti", 0.9866, 0.9228, 0.9007], ["Ti", 0.1707, 0.3206, 0.8962], ["O", 0.0192, 0.5374, 0.6111], ["O", 0.3255, 0.6416, 0.9624], ["O", 0.3276, 0.6937, 0.6096], ["O", 0.3436, 0.8116, 0.6552], ["O", 0.3973, 0.5978, 0.7508], ["O", 0.4925, 0.6781, 0.6527], ["O", 0.7367, 0.7291, 0.7305], ["O", 0.6849, 0.3565, 0.6128], ["O", 0.2992, 0.0384, 0.773], ["O", 0.1239, 0.0043, 0.9709], ["Ti", 0.0704, 0.7519, 0.6877], ["O", 0.4997, 0.0215, 0.9614], ["O", 0.158, 0.3292, 0.6134], ["Ti", 0.5036, 0.8458, 0.6293], ["O", 0.4775, 0.3612, 0.7531], ["O", 0.0199, 0.9817, 0.6121], ["O", 0.8601, 0.8965, 0.9279], ["O", 0.3115, 0.8238, 0.9139], ["O", 0.8687, 0.7379, 0.8967], ["O", 0.9267, 0.1451, 0.6627], ["Ti", 0.8144, 0.0142, 0.9471], ["Ti", 0.6125, 0.3278, 0.7453], ["O", 0.9753, 0.1012, 0.9672], ["O", 0.5153, 0.981, 0.6089], ["O", 0.7556, 0.2091, 0.8592], ["O", 0.6846, 0.8696, 0.965], ["O", 0.8864, 0.2265, 0.7648], ["O", 0.1362, 0.9202, 0.6671], ["O", 0.0036, 0.7878, 0.7669], ["O", 0.9599, 0.9959, 0.7031], ["O", 0.9043, 0.6952, 0.705], ["O", 0.6732, 0.1241, 0.8048], ["Sn", 0.3237, 0.98, 0.9358], ["O", 0.1648, 0.1655, 0.8021], ["Ti", 0.658, 0.1632, 0.9413], ["Ti", 0.8348, 0.2301, 0.8926], ["Ti", 0.8028, 0.9789, 0.6782], ["O", 0.0024, 0.6035, 0.9151], ["O", 0.7368, 0.0751, 0.9167], ["O", 0.1836, 0.5229, 0.6534], ["O", 0.1997, 0.8143, 0.9617], ["Sn", 0.1832, 0.6537, 0.9352], ["O", 0.8768, 0.3664, 0.655], ["Sn", 0.5124, 0.3348, 0.9363], ["O", 0.0739, 0.9307, 0.8287], ["O", 0.9443, 0.1557, 0.8188], ["O", 0.9889, 0.0181, 0.7625]]}, "definitions": "The barrier for holes is the channel's valence edge less the insulator's, and that for electrons is the insulator's conduction edge less the channel's. By our own rule, the glass's valence edge passes over one filled level for every 20 anions, which in oxides usually puts it 0.2 to 0.7 eV under the highest, and with nitrogen can put it further. Its conduction edge passes over up to as many empty levels that are spread over fewer than ten atoms.", "run_times": ["r²SCAN and HSE06 on the channel's crystal (4 atoms): 11 s on 16 vCPUs (Intel Xeon).", "melt, quench and vibrations of the glass with PET-MAD, 6 runs (105 atoms): 1,969 to 2,118 s each on 4 vCPUs (AMD EPYC).", "r²SCAN relaxation of the glass in the DFT code, 6 runs (105 atoms): 303 to 502 s each on 16 vCPUs (Intel Xeon).", "levels of the glass in the DFT code, once with HSE06 and twice with dielectric-dependent PBE0, 6 runs (105 atoms): 465 to 864 s each on 16 vCPUs (Intel Xeon).", "melt and quench of the insulator on the channel with PET-MAD, 10 runs (288 atoms): 714 to 1,967 s each on 16 vCPUs (AMD EPYC, Intel Xeon).", "r²SCAN relaxation of the stack in the DFT code, 10 runs (378 atoms): 444 to 991 s each on 16 vCPUs (Intel Xeon)."]}